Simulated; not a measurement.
{"property": "adsorption energy", "adsorbate": "NMe3", "adsorbate_name": "trimethylamine", "adsorbate_formula": "C3H9N", "surface": "bare θ-TaN(0001), ending in Ta", "series": ["Adsorption of ammonia and the methylamines on bare θ-TaN(0001), ending in Ta, changing the number of methyl groups"], "definition": "The energy of the slab with one adsorbate, less those of the relaxed clean slab and the free adsorbate, so that a negative one means binding. It has no zero-point, thermal or spin–orbit term.", "method": "Plane-wave PAW DFT, with a dipole correction and Gaussian smearing of 0.2 eV, extrapolated to none. r²SCAN+rVV10 relaxed the slabs at a cutoff of 570 eV with a shifted 2×2 mesh, and their energies are single points with a shifted 3×3 mesh. rev-vdW-DF2 and vdW-DF2 each relaxed the lowest structure and its references again, with no search of its own (so a looser form may be lower in it) and with the slab scaled to its own lattice, at 510 eV (570 for vdW-DF2). The free adsorbate is in a box, at Γ with 0.01 eV of smearing, relaxed from a conformer that the learned potential OrbMol chose. The DFT code's cutoffs are the middle of a smooth edge, and its single points have its search for lower electronic states. The slab's runs have no spin.", "slab": "The slab was cut from the bulk crystal, with 7 atomic layers, and Ta outermost on both sides. The lowest 3 are held at the bulk's places. Its cell has 48 Ta and 36 N, and one adsorbate on one side, which is 1.12 per nm².", "search": "The learned potential PET-MAD with D3 and another learned potential proposed poses from 240 starts and 48 further moves. DFT took a few steps in 10 trials, and went on to relax 4. The search was for the whole molecule, and didn't look for its reactions, whose products may lie much lower. Starts were put in contact, so a barrier may lie between the gas and a structure here.", "known_errors": "Against 5 measured energies of small molecules on RuO₂, IrO₂ and TiN, r²SCAN+rVV10 failed our check. It missed them by 0.47 eV on average (41% of their mean), mostly binding too strongly. The other methods' errors in the energies were 31% in rev-vdW-DF2, 17% in vdW-DF2 and 36% in RPBE. Against the RPA on its own structures, on Cu, Ru, Mo and TiN, r²SCAN+rVV10 bound molecules more strongly by 0.42 eV on average (44%, in 38 cases), and atoms and radicals by 0.45 eV (12%, in 17). rev-vdW-DF2 did so by 21% and 13%. In 70 random cases, two searches that were at least as thorough as this one differed by over 0.05 eV in five (by up to 1.2 eV, or about 50%), and in a sixth only one of them found a minimum with the molecule whole. So a lower structure is missed in a few per cent or more. In 25 cases, 1.3 to 2 times the area moved the energy by 0.02 eV on average (1%), and 0.19 at most. On ten metallic faces two more held layers moved CO's and O's energies by 0.06 eV on average (2%), and by 0.13 at most.", "notes": ["θ-TaN has the structure of WC, and isn't the usual hexagonal phase, ε. Barrier films are mostly cubic or amorphous.", "The energies here count from a higher, metastable form."], "adsorption_energy_eV": {"r²SCAN+rVV10": -1.38, "rev-vdW-DF2": -1.16, "vdW-DF2": -0.84}, "agreement": "The 3 functionals agree on the sign. They span 0.54 eV, or 39% of r²SCAN+rVV10's value.", "log10_of_the_desorption_rate_per_s": {"about": "Only an estimate, which takes the binding energy for the barrier. Its prefactor of 1e16 per second is assumed, and could be off by two or three powers of ten. Each 0.1 eV of error in the energy is about another, and r²SCAN+rVV10 mostly binds too strongly, so the true rate is probably higher, and may lie outside the range. A reaction may come first.", "150 °C": {"r²SCAN+rVV10": 0, "range_over_the_functionals": [0, 6]}, "300 °C": {"r²SCAN+rVV10": 4, "range_over_the_functionals": [4, 9]}}, "in_r²SCAN+rVV10": {"geometry": {"about": "A bond here is a distance within 0.4 Å of the sum of two covalent radii, or 0.3 Å with H.", "binding": "Its N is bonded to 1 Ta of the surface.", "bonds_to_the_surface": {"adsorbate N (which had bonds to 3 C) to surface Ta (which had 3 N among its neighbours)": {"ang": [2.41], "bond_index_ICOBI": [0.38]}}, "height_of_its_lowest_N_over_the_outermost_Ta_ang": 2.52, "its_most_changed_bonds_free_and_adsorbed_ang": {"C–N": [[1.449, 1.482], [1.449, 1.481], [1.45, 1.482]]}, "angles_free_and_adsorbed_deg": {"at its bonded N": [[110.8, 110.8, 110.8], [106.9, 106.9, 106.9]]}, "largest_move_in_the_slab_but_for_H_ang": {"Ta": 0.12}, "shortest_distance_to_its_periodic_images_ang": 6.52}, "parts_of_the_energy_eV": {"straining_the_slab": 0.15, "straining_the_adsorbate": 0.08, "joining_the_two_in_those_shapes": -1.61}, "rVV10's_term_within_the_whole_eV": -0.45, "bader_charges_e": {"net_on_the_adsorbate's_atoms": -0.07, "at_its_closest_bonds_before_and_after": {"adsorbate N (which had bonds to 3 C)": [-1.03, -1.08], "surface Ta (which had 3 N among its neighbours)": [0.79, 0.93]}}, "dipole_of_the_free_adsorbate_debye": 0.49, "work_function_clean_and_covered_eV": [5.23, 3.83], "d_band_centre_of_the_clean_site_from_the_fermi_level_eV": {"Ta": 1.42}, "other_relaxed_structures": [{"binding": "2 of its H are each bonded to 1 Ta of the surface.", "closest_bonds": ["adsorbate H (which had bonds to 1 C) to surface Ta (which had 3 N among its neighbours), 2.21 Å", "adsorbate H (which had bonds to 1 C) to surface Ta (which had 3 N among its neighbours), 2.21 Å"], "energy_from_the_same_zero_eV": -0.75}], "structure": {"about": "In Å, from the slab's nearest atom, with z along the outward normal.", "cell_ang": [[10.15, 0.0, 0.0], [-5.075, 8.79, 0.0], [0.0, 0.0, 30.0]], "adsorbate": ["C -0.69 -1.24 2.94", "N -0.02 -0.03 2.41", "C -0.73 1.14 2.97", "C 1.35 -0.02 2.97", "H -1.73 -1.27 2.60", "H -0.17 -2.14 2.60", "H -0.68 -1.22 4.04", "H -0.23 2.06 2.65", "H -0.72 1.09 4.07", "H -1.76 1.15 2.63", "H 1.90 -0.90 2.63", "H 1.30 -0.03 4.07", "H 1.87 0.88 2.65"], "nearest_atoms_of_the_slab": ["Ta 0.00 0.00 0.00", "Ta 0.01 -2.96 -0.13", "Ta -2.56 -1.47 -0.13", "Ta -2.56 1.47 -0.13", "Ta 2.56 -1.49 -0.13", "Ta 2.55 1.48 -0.13", "Ta 0.01 2.95 -0.13", "Ta -2.54 -4.41 -0.12", "Ta 5.09 0.00 -0.12", "Ta -2.54 4.40 -0.12"]}}, "as_the_other_functionals_relaxed_it": {"rev-vdW-DF2": {"lattice_longer_by_percent": 0.3, "bond_from_its_N_to_Ta_ang": 2.44}, "vdW-DF2": {"lattice_longer_by_percent": 2.7, "bond_from_its_N_to_Ta_ang": 2.6}}, "orbital_levels_from_the_vacuum_eV": {"about": "An empty level within 1.2 eV of the vacuum is left out.", "r²SCAN+rVV10": {"free_adsorbate": {"highest_filled": -5.11}}}, "runs_below": "They are those on the slab with its adsorbate, and any that ran out of memory. The references' had like inputs, and are left out with their warnings. The first steps were stopped after six on purpose, which the DFT code can call a failure.", "run_times": ["relaxations with a learned potential, and not DFT (97 atoms): 15 s on one shared H100.", "search for poses with the learned potential PET-MAD-S 1.6.0 and D3 (97 atoms): 963 s on 16 vCPUs (AMD EPYC).", "r²SCAN+rVV10 first steps from several poses in the DFT code, 3 runs (97 atoms): 524 to 1,190 s each on 8 vCPUs (AMD EPYC).", "r²SCAN+rVV10 relaxation, 3 runs (97 atoms): 482 to 797 s each on 8 vCPUs (AMD EPYC).", "run in the DFT code that needed more memory, 2 runs: 762 to 867 s each on 8 vCPUs (AMD EPYC).", "r²SCAN+rVV10 single point (97 atoms): 1,221 s on 16 vCPUs (Intel Xeon).", "r²SCAN+rVV10 single point (97 atoms): 1,048 s on 8 vCPUs (AMD EPYC).", "rev-vdW-DF2 relaxation (97 atoms): 1,061 s on 8 vCPUs (Intel Xeon).", "rev-vdW-DF2 single point (97 atoms): 194 s on 8 vCPUs (Intel Xeon).", "vdW-DF2 relaxation (97 atoms): 773 s on 8 vCPUs (Intel Xeon).", "vdW-DF2 single point (97 atoms): 261 s on 8 vCPUs (Intel Xeon)."]}